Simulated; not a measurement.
{"material": "amorphous Hf₆₂Sr₃₈ oxynitride with 20% N", "nominal_atomic_percent": {"Hf": 25.07, "N": 11.91, "O": 47.65, "Sr": 15.37}, "how_its_cells_were_made": "The learned potential PET-MAD-S 1.6 cooled 6 melts of about 100 atoms (starting temperature 4400 to 4500 K) at 98 to 99 K/ps, with its pressure corrected to DFT's, to 45% of their starting temperature, and then to 300 K in a few ps. VASP, in r²SCAN+rVV10 without spin, then relaxed each glass's atoms and volume at 0 K. Springs kept the hot anions from pairing. So fast a quench leaves more disorder than a real glass has, and the composition may really crystallise or unmix.", "cell": "Number 3 of 6. One cell's values scatter about the glass's.", "atoms_in_the_cell": {"Hf": 25, "N": 12, "O": 47, "Sr": 15}, "structure": {"method": "A learned potential's quench, last relaxed in r²SCAN+rVV10 by our DFT code.", "cubic_cell_side_angstrom": 11.4, "positions_angstrom": {"Hf": [[1.15, 2.74, 2.6], [3.01, 3.11, 10.58], [7.47, 9.11, 7.65], [8.92, 1.84, 1.92], [3.01, 1.14, 7.7], [8.44, 6.57, 10.18], [9.5, 7.85, 1.38], [3.4, 9.26, 0.22], [10.7, 0.33, 7.89], [3.81, 3.95, 4.07], [7.13, 0.8, 7.87], [4.86, 0.07, 9.94], [10.95, 5.23, 4.17], [2.6, 9.32, 8.55], [10.95, 0.39, 3.99], [0.93, 9.91, 6.03], [9.66, 2.84, 9.56], [5.27, 3.09, 6.76], [3.56, 9.16, 3.26], [9.56, 7.96, 4.55], [10.72, 4.65, 0.49], [2.9, 0.77, 4.48], [4.78, 9.85, 5.96], [0.58, 8.95, 2.88], [2.22, 7.01, 5.45]], "N": [[1.58, 10.46, 4.11], [4.38, 8.17, 1.53], [4.07, 8.21, 4.99], [0.19, 8.23, 5.3], [8.53, 8.49, 11.05], [4.61, 10.84, 4.01], [3.51, 2.24, 5.92], [1.02, 1.73, 4.33], [5.13, 1.38, 8.23], [9.1, 6.02, 4.78], [3.07, 10.53, 6.8], [9.21, 5.94, 0.67]], "O": [[10.83, 3.92, 2.42], [1.86, 4.46, 3.37], [8.09, 8.24, 2.79], [11.09, 9.1, 1.0], [8.6, 4.49, 9.24], [1.98, 8.4, 10.31], [4.33, 9.31, 9.7], [2.07, 7.59, 3.37], [6.63, 10.78, 6.41], [10.64, 11.01, 5.89], [7.48, 3.09, 2.35], [8.85, 10.72, 8.08], [7.15, 2.38, 6.68], [5.7, 3.96, 4.98], [2.14, 9.88, 1.62], [9.52, 2.74, 0.22], [7.72, 0.31, 1.51], [1.76, 2.52, 0.63], [6.57, 10.61, 9.27], [11.28, 3.97, 9.97], [7.85, 1.73, 9.54], [3.31, 2.11, 3.02], [10.42, 3.7, 5.18], [2.45, 7.64, 7.47], [2.46, 2.85, 8.73], [10.66, 0.55, 9.9], [4.66, 4.61, 2.46], [10.18, 9.88, 3.44], [1.1, 0.91, 7.21], [10.11, 2.2, 7.7], [3.49, 5.46, 5.37], [10.37, 6.73, 9.27], [10.78, 7.18, 2.93], [0.75, 5.61, 5.8], [9.09, 1.24, 3.91], [2.84, 0.01, 9.57], [11.03, 1.13, 2.04], [4.68, 2.06, 10.93], [6.59, 5.93, 10.82], [0.84, 5.81, 0.42], [5.59, 8.48, 7.29], [0.63, 9.89, 8.16], [4.75, 10.86, 0.47], [7.72, 7.23, 8.29], [3.48, 4.98, 10.56], [8.23, 8.74, 5.84], [5.4, 4.74, 7.82]], "Sr": [[5.75, 6.44, 5.79], [8.15, 3.4, 4.77], [5.05, 6.8, 9.22], [0.9, 3.19, 6.45], [7.73, 10.64, 4.19], [5.39, 1.5, 1.87], [9.65, 5.65, 7.27], [1.32, 5.95, 9.47], [6.88, 5.44, 1.83], [10.93, 8.83, 10.0], [6.37, 3.69, 9.89], [0.9, 0.25, 0.19], [8.56, 11.06, 10.66], [2.9, 6.01, 1.54], [6.56, 9.26, 1.1]]}}, "density": {"method": "The volume that VASP's r²SCAN+rVV10 gave after the learned potential's quench.", "known_error": "It was 4% from the measured density (root mean square) in 45 oxide glasses and dense films.", "g_per_cm3": 7.51}, "thermal_conductivity": {"method": "Calculated by the harmonic theory of Allen and Feldman, in r²SCAN+rVV10 without spin, by our plane-wave PAW DFT code. That relaxed the cell's atoms again at its volume, to 0.003 eV/Å, and found its force constants by perturbation theory, at 500 eV and Γ. They were interpolated to 4×4×4 wavevectors, with the long-ranged forces of the Born charges. A mode's diffusivity sums its couplings to the others by the heat flux, and we gave that sum's delta function a Gaussian's standard deviation of 0.96 meV, which is four spacings of the lower half of the modes. The modes have Bose–Einstein statistics, and the structure is frozen at every temperature. Anharmonicity, the long free paths of sound waves, any electrons' heat and a film's interfaces are left out.", "known_error": "It usually reads low, and it failed its check on films. For about 55 bulk oxide glasses at room temperature, it gave a median 0.8 of the measured value, and 0.65 to 1.1 for eight in ten. About a quarter of those were measured as diffusivities, which we multiplied by our own heat capacities. For 19 oxide and nitride films the median was 0.8 too, but that range was 0.5 to 1.6, and it predicted the changes between one laboratory's films no better than assuming none. In–Zn and In–Ga–Zn oxides read 0.45 to 0.75, and no oxide of Hf or Zr could be checked. Other temperatures are nearly unchecked, and the cold values can be much lower still, as Si₃N₄'s was at 100 K.", "at_300_k_w_per_m_k": 0.661, "along_x_y_and_z_at_300_k_w_per_m_k": [0.638, 0.633, 0.711], "by_temperature_w_per_m_k": {"100 K": 0.379, "150 K": 0.489, "200 K": 0.567, "250 K": 0.622, "300 K": 0.661, "400 K": 0.709, "500 K": 0.735, "600 K": 0.75}}, "dielectric_response": {"method": "Perturbation theory in r²SCAN+rVV10 by our DFT code, on a shifted 2×2×2 mesh, with the ions' part from the harmonic modes at Γ. One soft mode can dominate that part in a cell.", "known_error": "These weren't themselves checked against measurements. In 356 oxide cells both constants were a median 2% above those of a method in VASP, whose static constant erred by about 25% against measured oxides. That one was 1.6 to 1.8 times too high for five of nine films with much La or Zr, and only 0.4 to 0.6 of the four highest measured constants, those of Nb₂O₅, SrTa₂O₆, LaLuO₃ and a bismuth borate.", "electronic_dielectric_constant": 4.24, "static_dielectric_constant": 17.9, "mean_born_charges_e": {"Hf": 4.41, "N": -2.9, "O": -2.44, "Sr": 2.6}}, "run_times": ["r²SCAN+rVV10 relaxation, perturbation theory with a field and Allen–Feldman sums in our DFT code (99 atoms): 805 s on 16 vCPUs (AMD EPYC)."]}